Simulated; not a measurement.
{"formula": "AgIr(SO4)2", "space_group": "C2/m", "property": "electronic permittivity and Born charges", "method": {"name": "HSE06 perturbation theory, with the ions held, on the structure from r²SCAN", "program": "dft", "known_error": "In our tests of HSE06 on 19 crystals without moments, the electronic permittivity was typically 2% from the measured one, and at worst 35% too low."}, "notes": ["The indices and the reflectance, at normal incidence, hold well below the gap and above the vibrations, and the polarisability is by Clausius and Mossotti's relation. A single permittivity is a mean over directions, and the single index and the reflectance follow from the mean electronic permittivity. The principal indices are listed lowest first, and the birefringence is their spread.", "Tensors have x along a and y in the plane of a and b, and a Born tensor is that of the atom at its site's listed position, with a row for each direction of the field. An element's sites are numbered in the structure's order.", "The structure's stability wasn't tested in HSE06.", "The values leave out spin–orbit coupling.", "The remaining notes are on the crystal's structure and ground state.", "r²SCAN puts Cu's and Ag's filled d levels too high, so such a compound's gap is typically 0.8 to 1.5 eV too narrow, and can close."], "structure": {"cell": {"a": 7.971, "b": 5.164, "c": 7.334, "beta": 93.21}, "sites": [["Ag", "2a", 0, 0, 0], ["Ir", "2c", 0, 0, 0.5], ["S", "4i", 0.3666, 0, 0.7143], ["O", "4i", 0.2544, 0, 0.5464], ["O", "4i", 0.2884, 0, 0.8865], ["O", "8j", 0.0209, 0.2643, 0.2932]], "relaxed_in": "r²SCAN", "starting_structure": "a calculated one, made by putting other elements into a structure from the Materials Project or the Crystallography Open Database and relaxing it with the learned potential PET-OMat"}, "values": {"electronic_permittivity": 3.23, "refractive_index": 1.8, "principal_refractive_indices": [1.752, 1.81, 1.829], "birefringence": 0.077, "reflectance_below_the_gap": 0.081, "electronic_polarisability_Å3_per_formula_unit": 15.3, "electronic_permittivity_tensor": [[3.23, 0, -0.08], [0, 3.34, 0], [-0.08, 0, 3.11]], "born_charges_e": [{"site": "Ag", "mean": 1.48, "tensor": [[1.34, 0, 0], [0, 1.24, 0], [-0.26, 0, 1.86]]}, {"site": "Ir", "mean": 2.74, "tensor": [[3.01, 0, -0.28], [0, 2.95, 0], [0.21, 0, 2.25]]}, {"site": "S", "mean": 4.22, "tensor": [[4.17, 0, 0.85], [0, 5.09, 0], [-0.47, 0, 3.4]]}, {"site": "O1", "mean": -1.51, "tensor": [[-2.37, 0, -1.39], [0, -0.8, 0], [-0.68, 0, -1.36]]}, {"site": "O2", "mean": -1.43, "tensor": [[-1.39, 0, 0.38], [0, -1.13, 0], [0.63, 0, -1.78]]}, {"site": "O3", "mean": -1.69, "tensor": [[-1.29, -0.99, 0.15], [-1.03, -2.63, 0.47], [0.28, 0.48, -1.16]]}]}, "ground_state": {"method": "r²SCAN", "program": "dft", "energy_above_hull_meV_per_atom": 0, "magnetic_order": "none"}, "run_times": {"this_property": ["HSE06 single point (12 atoms, 30 k-points): 7 s on 16 vCPUs (AMD EPYC).", "HSE06 DFPT permittivity and Born charges with their ground state (12 atoms, 30 k-points, further k-points of its own for the field's response): 39 s on 16 vCPUs (AMD EPYC).", "Together these used 12 vCPU-minutes."]}}